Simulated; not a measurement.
{"formula": "CaBi2HfO6", "space_group": "R3", "property": "refractive index and optical absorption", "method": {"name": "r²SCAN by independent particles, moved to HSE06's gap, without excitons, local fields, phonons or spin–orbit coupling", "program": "dft", "known_error": "In our tests on 54 crystals with direct gaps over 1.2 eV, it missed the refractive index measured below the gap by 3% on average, while Abbe numbers were about a quarter too high, and absorption near the edge was often only half the measured."}, "notes": ["The onsets share the error of HSE06's gap. In our tests on 56 compounds of Tl, Pb or Bi, HSE06 without spin–orbit coupling missed the measured gap by 0.5 eV on average, and was usually too wide.", "Coordinates of k are in the reciprocal axes of the conventional cell.", "The remaining notes are on the crystal's structure and ground state.", "With spin–orbit coupling a gap in r²SCAN is usually too narrow, so it needn't be nearer the real one than the gap without."], "caution": "Some of these results are doubtful; see the notes after them.", "structure": {"cell": {"a": 5.913, "c": 14.847}, "sites": [["Ca", "3a", 0, 0, 0], ["Bi", "3a", 0, 0, 0.2172], ["Bi", "3a", 0, 0, 0.7148], ["Hf", "3a", 0, 0, 0.5053], ["O", "9b", 0.0123, 0.4195, 0.78], ["O", "9b", 0.0284, 0.7519, 0.6079]], "relaxed_in": "r²SCAN", "starting_structure": "a calculated one from the Alexandria database"}, "values": {"refractive_index_at_long_wavelengths": 2.21, "electronic_permittivity": 4.89, "refractive_index_at_589_nm": 2.29, "refractive_index_at_589_nm_by_polarisation": {"across c": 2.31, "along c": 2.26}, "birefringence_at_long_wavelengths": 0.041, "birefringence_at_589_nm": 0.051, "abbe_number": 22, "onset_of_direct_absorption_at_1_per_μm_eV": 4.37, "onset_above_band_gap_eV": 0.08, "onset_of_direct_absorption_at_10_per_μm_eV": 4.42, "direct_absorption_at_589_nm_per_μm": 0, "efficiency_of_an_ideal_solar_cell_0.5_μm_thick_by_direct_absorption_percent": 0.0}, "ground_state": {"method": "r²SCAN", "program": "dft", "energy_above_hull_meV_per_atom": 54, "magnetic_order": "none"}, "notes_on_the_results": {"notes": ["Every transition is moved up by 0.69 eV, which makes the least direct gap 4.37 eV, as in HSE06. The band gap in HSE06 is 4.28 eV, and without phonons nothing is absorbed between the two.", "The transition across r²SCAN's least direct gap, at the zone-boundary point k = (0, 0.5, 1), is allowed: its Kane energy 2|p|²/m is 1.39 eV, as a mean over polarisations (1.8 across c and 0.59 along c).", "Up to 11 eV, the mean ε₂, smoothed by 0.1 eV, has peaks of 8.6 at 6.5 eV, 5.3 at 8.9 eV and 3.1 at 10.1 eV.", "Spin–orbit coupling, which is left out, narrows the least direct gap by 0.63 eV, and may move the onsets by as much.", "The remaining notes are on the crystal's structure and ground state.", "Without spin–orbit coupling, a wide gap in r²SCAN of an oxide of Bi is typically within about 10% of the measured edge of absorption."]}, "run_times": {"this_property": ["HSE06 single point with band energies (10 atoms, 50 k-points, bands at 3 k-points): 21 s on 16 vCPUs (AMD EPYC).", "r²SCAN single point with independent-particle optics (10 atoms, 5×5×5 k-mesh, 93 bands, k·p interpolation between the k-points): 42 s on 4 vCPUs (AMD EPYC).", "r²SCAN single point with independent-particle optics (10 atoms, 5×5×5 k-mesh, 1 k-point for the optics, 29 empty bands): 17 s on 4 vCPUs (AMD EPYC).", "Together these used 9.5 vCPU-minutes."]}}